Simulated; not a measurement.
{"formula": "Fe2NbBr8", "space_group": "C2/m", "property": "magnetic ground state among collinear orders", "method": {"name": "r²SCAN+U+rVV10 (U = 2.5 eV on Fe)", "program": "dft", "known_error": "On oxides and halides with a U in our tests, it told rightly whether a magnet has a net moment or is an antiferromagnet in 158 of 184, missed measured ordered moments by 0.3 μB on average, and gave an order to 10 of 11 that really have none. Its competing phases and elements may have used any of our builds. Put on one zero, their energies agreed within 0.13 meV per atom in nine of ten, but about one magnetic run in fifty ended in another state."}, "notes": ["The moments are spins alone, and a site's is that within a sphere whose radius is about 0.4 of its atom's shortest bond. That holds only a third to three quarters of a 4d or 5d ion's spin.", "A label such as Br1 counts that element's sites, in the structure's order."], "caution": "Some of these results are doubtful; see the notes after them.", "values": {"magnetic_order": "antiferromagnetic", "kind_of_order_is_decided_in_this_method": true, "net_moment_μB_per_formula_unit": 0.0, "site_moments_μB": {"Fe": [3.5, -3.5], "Nb": [0.76, -0.76], "Br1": [0.03, -0.03], "Br2": [0.08, -0.08]}, "list_of_orders": [{"order": "the ground state's order (spins opposed in all of the Fe–Nb pairs at 3.37 Å, all at 4.48 Å and all of the Fe–Fe pairs at 4.61 Å)", "energy_meV_per_magnetic_atom": -17.8}, {"order": "spins opposed in all of the Fe–Nb pairs at 3.37 Å, all at 4.48 Å and half of the Fe–Fe pairs at 4.61 Å", "energy_meV_per_magnetic_atom": -17.4}, {"order": "Fe opposed to Nb (spins opposed in all of the Fe–Nb pairs at 3.37 Å, all at 4.48 Å and none of the Fe–Fe pairs at 4.61 Å)", "energy_meV_per_magnetic_atom": -16.8}, {"order": "parallel spins", "energy_meV_per_magnetic_atom": 0}]}, "structure": {"cell": {"a": 13.562, "b": 7.702, "c": 6.248, "beta": 89.96}, "sites": [["Fe", "4i", 0.1691, 0, 0.3858], ["Nb", "2a", 0, 0, 0], ["Br", "4i", 0.1639, 0, 0.7833], ["Br", "4i", 0.334, 0, 0.2837], ["Br", "8j", 0.0712, 0.2456, 0.2379]], "relaxed_in": "r²SCAN+U+rVV10 (U = 2.5 eV on Fe)", "starting_structure": "a calculated one from the Alexandria database"}, "ground_state": {"method": "r²SCAN+U+rVV10", "program": "dft", "energy_above_hull_meV_per_atom": 126}, "notes_on_the_results": {"notes": ["By their coarse meshes of k-points, the list's energies can be several meV off.", "The crystal's relaxation moved far from the starting structure.", "Spins are opposed in all of the Fe–Nb pairs at 3.33 Å and in all at 4.47 Å. The spins form alternating (101) layers, 2.8 Å apart.", "This is the lowest state found from 24 collinear starts. The list's distances and energies, per Fe or Nb atom, are from rougher runs with fewer k-points, on the structure relaxed from parallel spins. With the two compared states relaxed and with the full k-points, this state lies 19.3 meV per Fe or Nb atom below parallel spins. The list leaves out further states, from −11.5 up.", "The electrons with a U may settle in several states, and this is the lowest that a search found in this cell.", "The crystal has moments on Nb, which has no U, and in our tests on such compounds the gap in r²SCAN+U+rVV10 was typically a third of HSE06's."]}}